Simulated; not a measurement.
{"formula": "C3H9In", "space_group": "R-3", "property": "band gap under pressure", "method": {"name": "r²SCAN+rVV10, from cells of slightly less and more volume with the shape and atoms relaxed, at 0 K", "program": "dft", "known_error": "In our tests of r²SCAN on nine mostly stiff crystals without moments, the gap's dE/d ln V was on average 1.0 eV from the measured one and its dE/dP 7 meV per GPa, though a soft crystal's error per GPa can be many times that."}, "notes": ["Its molecules, chains or layers are only weakly bound to one another, so the modulus, and any slope per GPa, is rough.", "The remaining notes are on the crystal's structure and ground state.", "In a crystal of molecules, the gap in r²SCAN+rVV10 was typically 35 to 45% narrower than by G₀W₀ in our tests."], "caution": "Some of these results are doubtful; see the notes after them.", "values": {"gap_slope_with_pressure_meV_per_GPa": -16.1, "gap_slope_with_log_volume_eV": 0.15, "least_direct_gap_slope_with_log_volume_eV": -0.05, "hydrostatic_bulk_modulus_GPa": 9.2}, "structure": {"cell": {"a": 21.79, "c": 6.295}, "sites": [["In", "18f", 0.0279, 0.2231, 0.1689], ["C", "18f", 0.008, 0.4149, 0.6716], ["C", "18f", 0.0598, 0.2134, 0.4881], ["C", "18f", 0.0604, 0.8651, 0.9996], ["H", "18f", -0.0007, 0.55, 0.4355], ["H", "18f", 0.0082, 0.3724, 0.5801], ["H", "18f", 0.0177, 0.2019, 0.6024], ["H", "18f", 0.0344, 0.607, 0.2102], ["H", "18f", 0.0418, 0.8959, 0.0871], ["H", "18f", 0.0706, 0.5109, 0.2014], ["H", "18f", 0.0721, 0.1707, 0.4944], ["H", "18f", 0.0818, 0.8415, 0.1089], ["H", "18f", 0.099, 0.8973, 0.8786]], "relaxed_in": "r²SCAN+rVV10", "starting_structure": "a measured one from the Crystallography Open Database"}, "ground_state": {"method": "r²SCAN+rVV10", "program": "dft", "energy_above_hull_meV_per_atom": 160, "band_gap_eV": 4.25, "magnetic_order": "none"}, "notes_on_the_results": {"notes": ["With 2% less and more volume (steps of 0.02 in ln V), and the shape and atoms relaxed, the pressure changes by +0.20 and −0.17 GPa, which is a bulk modulus of 9.2 GPa. Each 1% of volume changes a by 0.30% and c by 0.40%.", "The r²SCAN+rVV10 gap changes by −4 meV when squeezed and by +2 meV when stretched, so dE/d ln V is 0.15 eV and dE/dP is −16.1 meV per GPa.", "The least direct gap changes by +1 meV when squeezed and by −2 meV when stretched, so its dE/d ln V is −0.05 eV and its dE/dP is 5.6 meV per GPa.", "Its elastic constants didn't settle whether the structure is mechanically stable, and these results are for it with its symmetry kept.", "A slope of under 1 eV in the volume is within the method's error, so even its sign is unsure.", "The remaining notes are on the crystal's structure and ground state.", "Its volume ends 6% smaller than in the measured structure from which it began. The calculation leaves out thermal and zero-point expansion."]}, "run_times": {"this_property": ["r²SCAN+rVV10 relaxation in a fixed cell, 5 runs (78 atoms, 54 k-points): from 26 s (4 steps) to 1.7 min (8 steps) on 16 vCPUs, summing to 3.8 min.", "r²SCAN+rVV10 single point with band energies, 3 runs (78 atoms, 16 k-points, bands at 14 k-points): 12 to 21 s each on 16 vCPUs (Intel Xeon), summing to 52 s.", "Together these used 75 vCPU-minutes."]}}